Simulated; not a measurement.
{"formula": "Ba3NbAs3O", "space_group": "Pnma", "property": "band gap under pressure", "method": {"name": "r²SCAN+rVV10, from cells of slightly less and more volume with the shape and atoms relaxed, at 0 K", "program": "dft", "known_error": "In our tests of r²SCAN on nine mostly stiff crystals without moments, the gap's dE/d ln V was on average 1.0 eV from the measured one and its dE/dP 7 meV per GPa, though a soft crystal's error per GPa can be many times that."}, "notes": ["The remaining notes are on the crystal's structure and ground state.", "The gap in r²SCAN+rVV10 is typically 20 to 30% too narrow, by our tests."], "caution": "Some of these results are doubtful; see the notes after them.", "structure": {"cell": {"a": 6.746, "b": 11.124, "c": 13.497}, "sites": [["Ba", "4c", 0.2232, 0.25, 0.1265], ["Ba", "8d", 0.2438, 0.5461, 0.3683], ["Nb", "4c", 0.1607, 0.25, 0.5454], ["As", "4c", 0.2241, 0.25, 0.3659], ["As", "8d", 0.2361, 0.5553, 0.117], ["O", "4c", 0.3838, 0.25, 0.9463]], "relaxed_in": "r²SCAN+rVV10", "starting_structure": "a calculated one from the Materials Project"}, "values": {"gap_slope_with_pressure_meV_per_GPa": null, "gap_slope_with_log_volume_eV": null, "least_direct_gap_slope_with_log_volume_eV": null, "hydrostatic_bulk_modulus_GPa": 41.2}, "ground_state": {"method": "r²SCAN+rVV10", "program": "dft", "energy_above_hull_meV_per_atom": 0, "band_gap_eV": 1.3, "magnetic_order": "none"}, "notes_on_the_results": {"notes": ["With 2% less and more volume (steps of 0.02 in ln V), and the shape and atoms relaxed, the pressure changes by +0.85 and −0.80 GPa, which is a bulk modulus of 41.2 GPa. Each 1% of volume changes a by 0.33%, b by 0.23% and c by 0.44%.", "The r²SCAN+rVV10 gap changes by +8 meV when squeezed and by 0 meV when stretched. Those make no single slope. The squeezed side alone gives a dE/d ln V of −0.40 eV and the stretched side 0.01, and neither counts as a result.", "The least direct gap changes by +16 meV when squeezed and by −3 meV when stretched. Those make no single slope. The squeezed side alone gives a dE/d ln V of −0.79 eV and the stretched side −0.15, and neither counts as a result."]}, "run_times": {"this_property": ["r²SCAN+rVV10 relaxation in a fixed cell, 8 runs (32 atoms, 54 k-points): from 75 s (4 steps) to 2.9 min (5 steps) on 16 vCPUs (Intel Xeon), summing to 13 min.", "r²SCAN+rVV10 single point with band energies, 3 runs (32 atoms, bands at 22 k-points): from 19 s (8 k-points) to 28 s (12 k-points) on 16 vCPUs (Intel Xeon), summing to 73 s.", "Together these used 3.8 vCPU-hours."]}}